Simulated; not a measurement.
{"formula": "FeSbO2Br", "space_group": "P2_1", "property": "electric field gradients and quadrupole couplings", "method": {"name": "r²SCAN+U+rVV10 (U = 2.5 eV on Fe)", "program": "dft", "known_error": "In our tests on 74 crystals, none a known magnet or with a U, 83 quadrupole couplings lay typically 10% from the measured ones, but small ones can be far off, and in four salts with nearly degenerate d orbitals Fe's Mössbauer splittings were mostly 1.6 to 3 times too large."}, "notes": ["The gradients are for atoms at rest. Vzz is the tensor's principal value of largest size. A coupling is the size of eQVzz/h, for the isotope's tabulated quadrupole moment Q (Stone, IAEA, INDC(NDS)-0833, 2021). A site's number counts its element's sites in the structure's order.", "Spin–orbit coupling is left out, which can move the gradients at and beside Sb. In our tests it moved some heavy elements' by next to nothing, and Bi's in Bi₂Se₃ by over half.", "The remaining notes are on the crystal's structure and ground state.", "In our tests on oxides, the gap in r²SCAN with a U missed measured ones by 0.5 eV on average, and was about as often too wide as too narrow.", "r²SCAN+U+rVV10 can choose the wrong magnetic order, or give one to a crystal that really has none.", "With a U, an order of the d orbitals can distort a crystal far more than it really does."], "caution": "The crystal's structure or ground state is in some doubt; see the notes after the results.", "values": {"sites": {"Fe": {"Vzz_1e21_V_per_m2": 16.8, "asymmetry": 0.45}, "Sb": {"Vzz_1e21_V_per_m2": -29.3, "asymmetry": 0.14, "isotope": "121Sb", "quadrupole_coupling_size_MHz": 384, "highest_NQR_line_MHz": 115}, "O1": {"Vzz_1e21_V_per_m2": 4.92, "asymmetry": 0.34, "isotope": "17O", "quadrupole_coupling_size_MHz": 3.04, "highest_NQR_line_MHz": 0.894}, "O2": {"Vzz_1e21_V_per_m2": -4.76, "asymmetry": 0.06, "isotope": "17O", "quadrupole_coupling_size_MHz": 2.95, "highest_NQR_line_MHz": 0.884}, "Br": {"Vzz_1e21_V_per_m2": 12.0, "asymmetry": 0.2, "Vzz_axis": "at 12° to its shortest bond (to Fe)", "isotope": "79Br", "quadrupole_coupling_size_MHz": 89.8, "highest_NQR_line_MHz": 45.2}}}, "structure": {"cell": {"a": 6.112, "b": 3.835, "c": 7.529, "beta": 103.96}, "sites": [["Fe", "2a", 0.1582, 0, 0.4225], ["Sb", "2a", 0.1745, 0.9942, 0.8998], ["O", "2a", 0.0202, 0.4911, 0.3604], ["O", "2a", 0.0196, 0.4938, 0.8974], ["Br", "2a", 0.4622, 0.4882, 0.6834]], "relaxed_in": "r²SCAN+U+rVV10 (U = 2.5 eV on Fe)", "starting_structure": "a calculated one from the Alexandria database"}, "ground_state": {"method": "r²SCAN+U+rVV10", "program": "dft", "energy_above_hull_meV_per_atom": 50, "magnetic_order": "antiferromagnetic"}, "notes_on_the_results": {"notes": ["By Löwdin's projections, Br's p orbital along the axis of Vzz holds 1.81 electrons, and the two across it 1.88 each on average. These counts move charge from anions to cations, so they compare only between sites with like neighbours, and to about 0.03 electron. In our tests an imbalance of under 0.2 electron followed the gradient poorly.", "The gradients are those of the magnetic state, whose order, uneven filling of the orbitals or slight distortion can give a site a gradient or an asymmetry that the structure's symmetry forbids. Where it makes a site's atoms differ, the largest is given. Vzz runs from +16.3 to +16.8 at Fe. An NQR line leaves out the hyperfine field of that order, which would split it.", "The remaining notes are on the crystal's structure and ground state.", "The crystal's structure is within 0.1 Å of space group P2_1/m.", "The crystal's relaxation began in space group P2_1/m with 10 atoms in the primitive cell, and didn't keep that symmetry.", "The electrons with a U may settle in several states, and this is the lowest that a search found in this cell."]}, "run_times": {"this_property": ["r²SCAN+U+rVV10 single point with electric field gradients (20 atoms, 120 k-points, spin-polarised): 75 s on 16 vCPUs (Intel Xeon).", "r²SCAN+U+rVV10 single point (20 atoms, 120 k-points, spin-polarised): 2.0 min on 16 vCPUs (Intel Xeon).", "Together these used 52 vCPU-minutes."]}}